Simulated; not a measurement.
{"formula": "Rb2BeAsH", "space_group": "P2_1/m", "property": "electric field gradients and quadrupole couplings", "method": {"name": "r²SCAN+rVV10", "program": "dft", "known_error": "In our tests on 74 crystals, 83 quadrupole couplings of various elements lay typically 10% from the measured ones, and within 25% four times in five, though small ones can be far off."}, "notes": ["The gradients are for atoms at rest. Vzz is the tensor's principal value of largest size. A coupling is the size of eQVzz/h, for the isotope's tabulated quadrupole moment Q (Stone, IAEA, INDC(NDS)-0833, 2021). A site's number counts its element's sites in the structure's order.", "Our tests had no ²H.", "The remaining notes are on the crystal's structure and ground state.", "The gap in r²SCAN+rVV10 is typically 20 to 30% too narrow, by our tests."], "values": {"sites": {"Rb1": {"Vzz_1e21_V_per_m2": 5.21, "asymmetry": 0.26, "isotope": "87Rb", "quadrupole_coupling_size_MHz": 16.8, "highest_NQR_line_MHz": 8.5}, "Rb2": {"Vzz_1e21_V_per_m2": -5.17, "asymmetry": 0.65, "isotope": "87Rb", "quadrupole_coupling_size_MHz": 16.7, "highest_NQR_line_MHz": 8.91}, "Be": {"Vzz_1e21_V_per_m2": 1.03, "asymmetry": 0.24, "isotope": "9Be", "quadrupole_coupling_size_MHz": 1.32, "highest_NQR_line_MHz": 0.664}, "As": {"Vzz_1e21_V_per_m2": 4.77, "asymmetry": 0.8, "Vzz_axis": "at 88° to its shortest bond (to Be)", "isotope": "75As", "quadrupole_coupling_size_MHz": 35.9, "highest_NQR_line_MHz": 19.7}, "H": {"Vzz_1e21_V_per_m2": 0.75, "asymmetry": 0.16, "isotope": "2H", "quadrupole_coupling_size_MHz": 0.052, "highest_NQR_line_MHz": 0.041}}}, "structure": {"cell": {"a": 6.949, "b": 3.905, "c": 9.969, "beta": 110.4}, "sites": [["Rb", "2e", 0.2158, 0.25, 0.4082], ["Rb", "2e", 0.7349, 0.25, 0.9481], ["Be", "2e", 0.2187, 0.25, 0.7595], ["As", "2e", 0.6583, 0.25, 0.279], ["H", "2e", 0.0506, 0.25, 0.8192]], "relaxed_in": "r²SCAN+rVV10", "starting_structure": "a calculated one from the Alexandria database"}, "ground_state": {"method": "r²SCAN+rVV10", "program": "dft", "energy_above_hull_meV_per_atom": 61, "magnetic_order": "none"}, "notes_on_the_results": {"notes": ["By Löwdin's projections, As's p orbital along the axis of Vzz holds 1.47 electrons, and the two across it 1.39 each on average. These counts move charge from anions to cations, so they compare only between sites with like neighbours, and to about 0.03 electron. In our tests an imbalance of under 0.2 electron followed the gradient poorly."]}, "run_times": {"this_property": ["r²SCAN+rVV10 single point with electric field gradients (10 atoms, 144 k-points): 9 s on 4 vCPUs (AMD EPYC).", "r²SCAN+rVV10 single point (10 atoms, 144 k-points): 11 s on 4 vCPUs (AMD EPYC).", "Together these used 80 vCPU-seconds."]}}